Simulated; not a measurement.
{"formula": "Sc6CuIn5", "space_group": "Cmmm", "property": "orbital make-up of the electronic states", "method": {"name": "r²SCAN, with Löwdin's projections of the states", "program": "our DFT code", "known_error": "In our tests on 61 crystals, our DFT code and VASP agreed within 0.05 eV on a centre and 1 point on a share nine times in ten, but another choice of orbitals often changes a share by 10 to 60% of itself, and typically moves a centre by 0.1 eV, or by 0.3 for an early metal's d and 0.7 for a metal's p."}, "notes": ["Our DFT code projects the states on free atoms' orbitals, made orthogonal by Löwdin's method, and our own script averages over energy, so counts and shares are approximate.", "A shell's centre is the mean energy of the middle 80% of its filled states, over all its element's atoms, and its marks are the means around their 10% and 90% points. Its count includes its share of the bonds, so a formally empty shell has one too.", "Energies are from the Fermi level, and states are counted down to −12 eV, or −17 for Sc 3d, In 5s and In 5p. A shell may have gaps between its marks, so its centre is a mean and needn't be a level. Weight in a distant band can pull a mark far out, and the centre too.", "Densities of states are of both spins, and are converged to about 5%, except beside narrow peaks and in dips. Those at the Fermi level are averaged over about 0.1 eV, so beside a steep edge they take in its tail.", "The rest of the states lies in shells that aren't named, such as most elements' outer s, or in no orbital, as between the atoms. Most metals' empty p shells aren't projected on, so their neighbours' counts and shares take in part of that weight.", "The d shell of Sc is wide enough to take in part of the neighbours' states, so its weight in the filled states and at the Fermi level can be too high.", "These states are calculated without spin–orbit coupling, which would split In 5p."], "caution": "The crystal's structure or ground state is in some doubt; see the notes after the results.", "structure": {"cell": {"a": 4.53, "b": 13.627, "c": 8.335}, "sites": [["Sc", "4k", 0, 0, 0.2396], ["Sc", "8n", 0, 0.336, 0.2439], ["Cu", "2b", 0.5, 0, 0], ["In", "2c", 0.5, 0, 0.5], ["In", "4i", 0, 0.1628, 0], ["In", "4j", 0, 0.167, 0.5]], "relaxed_in": "r²SCAN", "starting_structure": "a calculated one from the Alexandria database"}, "values": {"filled_shells": {"Sc 3d": {"electrons_per_atom": 1.9, "centre_eV": -1.42, "lower_mark_eV": -4.5, "upper_mark_eV": -0.2}, "Cu 3d": {"electrons_per_atom": 9.7, "centre_eV": -2.8, "lower_mark_eV": -3.1, "upper_mark_eV": -2.2}, "In 5s": {"electrons_per_atom": 1.2, "centre_eV": -5.91, "lower_mark_eV": -7.9, "upper_mark_eV": -2.7}, "In 5p": {"electrons_per_atom": 2.5, "centre_eV": -2.43, "lower_mark_eV": -5.9, "upper_mark_eV": -0.7}}, "states_at_the_fermi_level_per_eV_per_atom": 0.53, "mean_states_per_eV_per_atom_in_ranges_from_the_fermi_level": {"−1.5 to 0 eV": 0.66, "−0.3 to 0 eV": 0.78, "0 to 0.3 eV": 0.51, "0 to 1.5 eV": 0.75}, "shares_at_the_fermi_level_percent": {"Sc 3d": 71, "In 5p": 18, "Cu 3d": 2, "In 5s": 1, "the rest": 8}, "states_at_the_fermi_level_per_eV_per_atom_of_its_element": {"Sc 3d": 0.75, "Cu 3d": 0.13, "In 5s": 0.008, "In 5p": 0.23}}, "ground_state": {"method": "r²SCAN", "program": "our DFT code", "energy_above_hull_meV_per_atom": 48, "magnetic_order": "antiferromagnetic", "kind_of_order_is_decided_in_this_method": false}, "notes_on_the_results": {"notes": ["Within 1.5 eV of the Fermi level the density of states, per eV and atom and averaged over about 0.1 eV, is highest (1.03) at +0.80 eV. Within 1.5 eV of the Fermi level it is lowest (0.50) at +0.05 eV.", "The remaining notes are on the crystal's structure and ground state.", "The magnetic order is undecided, since the lowest states are too close to rank with confidence. DFT often gives a metal weak moments that the real one lacks, so this one's may not be real."]}, "run_times": {"this_property": ["Our DFT code, r²SCAN single point with density of states (12 atoms, 320 k-points, 1,800-point k-mesh for the density of states, spin-polarised): 3.1 min on 16 vCPUs (AMD EPYC)."]}}